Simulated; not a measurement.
{"formula": "Ba2MgAg4Al3", "space_group": "P-4m2", "property": "optical response and colour of a metal", "method": {"name": "r²SCAN", "program": "dft", "known_error": "In our tests on 21 metals, its reflectance near 633 nm missed the measured one by 4 percentage points in the median, but by 19 to 28 in copper, TiN and AuAl₂, and in an earlier test by 38 in VN."}, "notes": ["The spectrum is that of independent particles, without local fields or spin–orbit coupling. The free electrons' damping isn't calculated, but taken as 0.1 eV. The transitions between bands are smeared by 0.1 eV, and their lifetimes, which would smooth peaks and dips, are left out.", "A reflectance is a flat surface's at normal incidence, and the colour is that of its mirror reflection in daylight. They and ε are means over polarisations. The film is free-standing and has that mean ε, and the sunlight is AM1.5G. The sphere is far smaller than the wavelength, and a value for a range is a mean over photon energy.", "r²SCAN puts the filled d bands of Ag too high, so any transitions from them begin too low, in a true metal by some tenths of an eV.", "The lowest plasmon is taken as the first energy at which ε₁ rises through zero with an ε₂ under 2, or under 5 if that zero is sharp. The strongest peak of energy loss can lie far higher. Over 8 eV ε₁ often grazes zero, so the plasmon can be many eV wide, and another zero could have counted. Its energy hasn't been tested against measurement."], "structure": {"cell": {"a": 4.787, "c": 10.607}, "sites": [["Ba", "2g", 0, 0.5, 0.2554], ["Mg", "1a", 0, 0, 0], ["Ag", "1c", 0.5, 0.5, 0.5], ["Ag", "1d", 0, 0, 0.5], ["Ag", "2g", 0, 0.5, 0.8684], ["Al", "1b", 0.5, 0.5, 0], ["Al", "2g", 0, 0.5, 0.6146]], "relaxed_in": "r²SCAN", "starting_structure": "a calculated one from the Alexandria database"}, "values": {"unscreened_plasma_energy_of_free_electrons_eV": 4.01, "least_unscreened_plasma_energy_over_polarisations_eV": 3.86, "polarisation_of_plasmon_and_onset": "none, as they are those of the mean ε", "lowest_plasmon_eV": 8.97, "interband_onset_eV": null, "reflectance_percent": {"450 nm": 62, "550 nm": 66, "633 nm": 66, "650 nm": 66}, "permittivity_at_633_nm": {"ε1": -11, "ε2": 15}, "interband_ε2": {"0.5 eV": 64, "0.75 eV": 44, "1 eV": 36, "1.25 eV": 28, "1.5 eV": 23, "2 eV": 14, "3 eV": 5.5, "5 eV": 4.5}, "plasmonic_quality_−ε1/ε2_at_633_nm": 0.7, "colour_CIELAB": {"L*": 85, "a*": 0, "b*": 4, "C*": 4}, "sunlight_absorbed_by_an_opaque_piece_percent": 33, "daylight_through_a_10_nm_film_percent": 33, "width_of_hyperbolic_range_eV": 0.0, "absorption_of_a_small_sphere_in_water_um2_per_um3": {"400 to 700 nm": 28, "700 to 1350 nm": 5.0}, "mean_interband_ε2_from_800_to_2500_nm": 37}, "ground_state": {"method": "r²SCAN", "program": "dft", "energy_above_hull_meV_per_atom": 73, "magnetic_order": "none"}, "notes_on_the_results": {"notes": ["The free electrons' plasma energy is 4.01 eV (4.1 across c and 3.9 along c). With the transitions between bands, the lowest plasmon lies at 8.97 eV, where the mean ε₁ rises through zero and ε₂, with the free electrons' part, is 1.3.", "The mean ε₂ of the transitions between bands is already over 1 at 0.3 eV, the lowest energy that is looked at, so no onset is given. A clear window, in which it stays under 1 just above the plasmon, is looked for only where the plasmon lies under 5 eV.", "At 633 nm, depending on the polarisation, it reflects 63% across c and 72% along c, a contrast of 9 points.", "The absorption of a small sphere of it in water has no strong, clear peak between 0.5 and 5 eV, but rises to 84 μm² per μm³ by 5 eV. The sphere's plasmon needs ε₁ near −3.5 and a small ε₂.", "From 3.60 eV to 3.76 eV, ε₁ is negative for one polarisation and positive for another. But to count as hyperbolic it has to be larger in size than ε₂ in both, and no such range is 0.05 eV wide. Within that stretch it comes nearest at 3.68 eV, where ε is −2.1 + 4.6i across c and 0.54 + 5.8i along c."]}, "run_times": {"this_property": ["r²SCAN single point with independent-particle optics (10 atoms, 256 k-points, 128-point k-mesh for the optics, 139 bands, k·p interpolation between the k-points): 1.8 min on 4 vCPUs (AMD EPYC)."]}}